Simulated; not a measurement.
{"formula": "C13H14Cl2CoN2", "space_group": "Imm2", "property": "lattice thermal conductivity", "of": {"temperature_K": 600}, "method": {"name": "the phonons' Boltzmann equation with three-phonon, four-phonon and isotope scattering but none by spins, and wave-like tunnelling between branches, on forces from r²SCAN+rVV10", "program": "The DFT code, phono3py 4.13 and FourPhonon 1.3, with our own scripts for the force constants", "known_error": "In our tests near 300 K, some in PBEsol, crystals that were too anharmonic for this method or had imaginary modes came out at 0.3 to 4 times the measured value."}, "notes": ["An element's sites are numbered in the order in which the structure lists them.", "Wavevectors q are in the reciprocal axes of the conventional cell.", "The remaining notes are on the crystal's structure and ground state.", "Without a U, the gap in r²SCAN+rVV10 of a compound with moments on an open d shell can be several times too narrow.", "r²SCAN+rVV10 can choose the wrong magnetic order, or give one to a crystal that really has none."], "caution": "Some of these results are doubtful; see the notes after them.", "values": {"conductivity_W_per_m_K": null}, "structure": {"cell": {"a": 11.464, "b": 12.582, "c": 4.319}, "sites": [["N", "4d", 0, 0.1389, 0], ["H", "4c", 0.4228, 0, 0.4584], ["H", "8e", 0.0713, 0.1376, 0.8584], ["H", "8e", 0.1869, 0.2387, 0.2233], ["H", "8e", 0.1863, 0.3932, 0.5804], ["Co", "2a", 0, 0, 0.244], ["C", "2b", 0, 0.5, 0.8103], ["C", "4d", 0, 0.2292, 0.2018], ["C", "4d", 0, 0.4022, 0.6086], ["C", "8e", 0.1051, 0.2721, 0.3036], ["C", "8e", 0.1045, 0.3582, 0.5048], ["Cl", "4c", 0.1657, 0, 0.5235]], "relaxed_in": "r²SCAN+rVV10", "starting_structure": "a measured one from the Crystallography Open Database"}, "ground_state": {"method": "r²SCAN+rVV10", "program": "dft", "energy_above_hull_meV_per_atom": 147, "magnetic_order": "antiferromagnetic"}, "notes_on_the_results": {"notes": ["The conductivity isn't settled, since the calculation gives its phonons a mean width of 33.6% of their frequencies, counting none as over 100%, which is too wide for the method, whose limit is 8%. That width may be the method's error, since the crystal has stiff bonds, with phonons up to 3449 cm⁻¹, and where such bonds swing, as in a molecular ion, this method can overstate four-phonon scattering. Without four-phonon scattering, whose calculated rates are unsure once they are so high, the mean width would be 2.8%. The fitted force constants give no imaginary phonon.", "Much of the heat would pass by tunnelling between modes, which this method overestimates in a crystal of weakly bound layers, chains or molecules. The solution itself came to 2.70 W/(m K), as a mean over directions. That and the figures below may be far off, and count as no values. In our tests, crystals that were too anharmonic mostly came out at 0.4 to 0.9 times their measured conductivities, but CuI at 4 times. The force constants were fitted to the forces in 36 randomly displaced supercells, with Born charges found by perturbation theory with PBEsol+U, on the crystal as relaxed in that, with a U of 3.32 eV on Co.", "By direction, the solution came to 4.49 W/(m K) along a, 1.70 along b and 1.90 along c. The lowest isn't settled, since much of it is tunnelling between modes, which this method overestimates across weakly bound layers or chains. The middle principal value, 1.90, may be too high, since 93% of it is tunnelling between modes, which this method overestimates across weakly bound chains or molecules.", "The forces are those of the antiferromagnetic state that was calculated, at 0 K. Its spins then have less symmetry than the crystal, so the fit averages the force constants over their domains, and misses the harmonic forces by 0.3%. Heat that the spins carry is left out, and so is their scattering of phonons. That scattering would lower the lattice's part, above all where the spins are disordered. In our test at 300 K, MnF₂, MnO and MnTe, and NiO and Fe₂O₃ with a U, came out at 0.7 to 1.4 times their measured conductivities, but Cr₂O₃ at 3.4 times.", "The heat capacity is 2.63 MJ/(m³ K). In displacements as large as classical thermal motion's, the cubic forces are 17% of the harmonic ones. The strongest bonds set that figure, which says little of a loosely held atom. Over all the modes, most of which carry little heat, the phonons' widths are on average 33.6% of their frequencies, and would be 2.8% without four-phonon scattering. Four-phonon collisions make 36% of the scattering of those that carry the heat.", "Half of the heat is carried by phonons below 40 cm⁻¹, and nine tenths below 202, in a spectrum that reaches 3449 and whose widest gap runs from 1642 to 3046. Half is carried by free paths of over 4.0 nm, in modes that hold 0.25% of the heat capacity. Half is carried by phonons that are faster than 1.9 km/s, and half by those that live longer than 1.6 ps. These medians follow whichever modes still carry the heat, so more scattering can raise them.", "By frequency, in steps of 50 cm⁻¹ from zero, the shares of the heat are 67, 9, 9, 2, 6, 1 and 2%, with 4% above 350. By branch, counted from the lowest at each wavevector, the first 6 carry 15, 24, 33, 2, 0 and 1%, and the other 90 together 26%.", "These are the 8 modes with the largest shares of the heat on this mesh of 162 wavevectors, each with its number of equivalent wavevectors, its frequency, speed and lifetime, and their joint share: branch 3 at q = (0, 0, 1/9), ×2, 33 cm⁻¹, 3.6 km/s, 3.6 ps, 11.8%; branch 3 at q = (1/3, 0, 0), ×2, 32 cm⁻¹, 2.7 km/s, 3.1 ps, 6.9%; branch 2 at q = (0, 1/3, 1/9), ×4, 26 cm⁻¹, 2.2 km/s, 3.2 ps, 6.9%; branch 3 at q = (0, 1/3, 0), ×2, 40 cm⁻¹, 3.5 km/s, 1.6 ps, 5.1%; branch 1 at q = (1/3, 0, 0), ×2, 19 cm⁻¹, 2.0 km/s, 4.2 ps, 5.0%; branch 3 at q = (1/3, 1/3, 0), ×4, 43 cm⁻¹, 2.2 km/s, 2.0 ps, 4.5%; branch 2 at q = (1/3, 0, 0), ×2, 20 cm⁻¹, 1.9 km/s, 2.9 ps, 3.2%; branch 2 at q = (0, 0, 1/9), ×2, 22 cm⁻¹, 2.5 km/s, 2.1 ps, 3.2%. The modes nearest Γ also stand for the longer waves that the mesh misses, so their shares, and those of the lowest frequencies, depend on the mesh. The four-phonon rates are sampled at random, so the lifetime and share of a mode that is scattered mostly that way can be far off.", "It would be 8% higher without four-phonon scattering, the same with one isotope of each element, and the same by relaxation times. Tunnelling between modes gives 96% of it, or 2.6 W/(m K), which is left out of the shares of the heat above. In grains of 100 nm, whose walls scatter every phonon, it is 2.69 W/(m K), or 100% as much. That includes 2.6 W/(m K) of tunnelling, which was calculated again with the walls' scattering added to the modes' widths. Of the heat in those grains, tunnelling aside, half is carried below 40 cm⁻¹ and nine tenths below 202, and the lowest three branches carry 70%. Tunnelling isn't calculated again for the mean values without four-phonon scattering and with one isotope of each element, but is held at 2.6 W/(m K).", "By the fitted force constants, the lowest optical mode at Γ is 54 cm⁻¹, with 45% of its kinetic energy on Cl, 33% on C (16% on C4) and 15% on N; and the lowest mode of the waves that double the cell, at q = (1/2, 1/2, 0), is 33 cm⁻¹, moving the atoms mostly along c, with 30% of its kinetic energy on Cl, 28% on C (11% on C4), 26% on Co and 11% on N. Under 40 cm⁻¹ the fit can be off by tens of cm⁻¹, and can hide a weak instability. A mode can be low because its atoms are heavy, so these shares needn't show which atom is held most loosely.", "At 600 K its phonons are strongly damped. Heat then also shifts their frequencies, which is left out, and can change the value by a third or more. The widths and the four-phonon share may be too high, and the conductivity too low, since the crystal has stiff bonds, with phonons up to 3449 cm⁻¹, and where such bonds swing, as in a molecular ion, this method can overstate four-phonon scattering. Hydrogen's zero-point motion is large, and its effect on the force constants is left out. In our test, r²SCAN gave LiH 1.5 times its measured conductivity, and NaH 3 times a pressed pellet's.", "A separate calculation of its harmonic spectrum, by frozen waves, found no imaginary mode at its own wavevectors.", "The remaining notes are on the crystal's structure and ground state.", "Its volume ends 5% smaller than in the measured structure from which it began. The calculation leaves out thermal and zero-point expansion."]}, "run_times": {"this_property": ["Drawing of randomly displaced supercells: 8 s on 4 vCPUs (Intel Xeon).", "r²SCAN+rVV10 single point, 40 runs (spin-polarised): from 16 s (256 atoms, 1 k-point) to 1.7 min (320 atoms, 4 k-points) on 16 vCPUs (AMD EPYC), summing to 26 min.", "PBEsol+U single point, 2 runs (64 atoms, 18 k-points, spin-polarised): 16 to 21 s each on 16 vCPUs (AMD EPYC).", "PBEsol+U search for the lowest filling of the orbitals (64 atoms, 9 k-points, spin-polarised, light settings): 23 s on 4 vCPUs (AMD EPYC).", "PBEsol+U relaxation, 2 runs (64 atoms, spin-polarised): 41 s (60 k-points, 2 steps) and 54 s (18 k-points, 12 steps) on 16 vCPUs (AMD EPYC).", "PBEsol+U single point with band energies, 2 runs (64 atoms, 60 k-points, spin-polarised): 47 s (bands at 30 k-points) and 1.7 min (bands at 59 k-points) on 16 vCPUs (AMD EPYC).", "PBEsol+U DFPT permittivity and Born charges with their ground state (64 atoms, 3×3×3 k-mesh, further k-points of its own for the field's response, spin-polarised): 2.0 min on 16 vCPUs (AMD EPYC).", "phono3py and FourPhonon, phonon Boltzmann transport with three-phonon scattering and randomly sampled four-phonon processes, after a fit of force constants to given forces (32 atoms, 162 three-phonon q-points): 6.9 min on 16 vCPUs (Intel Xeon).", "Together these used 11 vCPU-hours."]}}